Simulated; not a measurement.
{"formula": "HgTaS2", "space_group": "R-3m", "property": "optical response and colour of a metal", "method": {"name": "r²SCAN+rVV10", "program": "dft", "known_error": "In our tests on 21 metals, its reflectance near 633 nm missed the measured one by 4 percentage points in the median, but by 19 to 28 in copper, TiN and AuAl₂, and in an earlier test by 38 in VN."}, "notes": ["The spectrum is that of independent particles, without local fields or spin–orbit coupling. The free electrons' damping isn't calculated, but taken as 0.1 eV. The transitions between bands are smeared by 0.1 eV, and their lifetimes, which would smooth peaks and dips, are left out.", "A reflectance is a flat surface's at normal incidence, and the colour is that of its mirror reflection in daylight. They and ε are means over polarisations. The film is free-standing and has that mean ε, and the sunlight is AM1.5G. The sphere is far smaller than the wavelength, and a value for a range is a mean over photon energy.", "Local fields would change ε most for light polarised perpendicular to its layers.", "The lowest plasmon is taken as the first energy at which ε₁ rises through zero with an ε₂ under 2, or under 5 if that zero is sharp. The strongest peak of energy loss can lie far higher. Over 8 eV ε₁ often grazes zero, so the plasmon can be many eV wide, and another zero could have counted. Its energy hasn't been tested against measurement."], "caution": "The crystal's structure or ground state is in some doubt; see the notes after the results.", "values": {"unscreened_plasma_energy_of_free_electrons_eV": 3.99, "least_unscreened_plasma_energy_over_polarisations_eV": 2.12, "polarisation_of_plasmon_and_onset": "across c", "lowest_plasmon_eV": 18.76, "interband_onset_eV": null, "reflectance_percent": {"450 nm": 35, "550 nm": 40, "633 nm": 49, "650 nm": 49}, "permittivity_at_633_nm": {"ε1": -1.1, "ε2": 13}, "interband_ε2": {"0.5 eV": 4.3, "0.75 eV": 5.5, "1 eV": 6.9, "1.25 eV": 12, "1.5 eV": 12, "2 eV": 12, "3 eV": 5.9, "5 eV": 7.0}, "plasmonic_quality_−ε1/ε2_at_633_nm": 0.09, "colour_CIELAB": {"L*": 70, "a*": 5, "b*": 8, "C*": 10}, "sunlight_absorbed_by_an_opaque_piece_percent": 57, "daylight_through_a_10_nm_film_percent": 43, "width_of_hyperbolic_range_eV": 0.03, "absorption_of_a_small_sphere_in_water_um2_per_um3": {"400 to 700 nm": 20, "700 to 1350 nm": 6.4}, "mean_interband_ε2_from_800_to_2500_nm": 8.1}, "structure": {"cell": {"a": 3.344, "c": 26.531}, "sites": [["Hg", "3a", 0, 0, 0], ["Ta", "3b", 0, 0, 0.5], ["S", "6c", 0, 0, 0.2245]], "relaxed_in": "r²SCAN+rVV10", "starting_structure": "a calculated one from the Materials Project"}, "ground_state": {"method": "r²SCAN+rVV10", "program": "dft", "energy_above_hull_meV_per_atom": 54, "magnetic_order": "none"}, "notes_on_the_results": {"notes": ["The free electrons' plasma energy is 3.99 eV (4.6 across c and 2.1 along c). The plasmon is given for light polarised across c, where the crystal conducts best. That polarisation's ε₁ first rises through zero at 1.00 eV, but with an ε₂ of 10 that is too damped to count as a plasmon. The lowest zero that is sharp, or has little loss, is the plasmon at 18.76 eV.", "Up to 8 eV, the mean ε₂ of the transitions between bands has local peaks of 19 at 1.7 eV and 9.6 at 6.8 eV. For light polarised across c, the ε₂ of the transitions between bands is already over 1 at 0.3 eV, the lowest energy that is looked at, so no onset is given. A clear window, in which it stays under 1 just above the plasmon, is looked for only where the plasmon lies under 5 eV.", "At 633 nm, by axis, ε is −5.3 + 15i across c and 7.2 + 7.2i along c. Depending on the polarisation, it reflects 57% across c and 31% along c, a contrast of 26 points.", "Between 0.5 and 5 eV, a small sphere of it in water absorbs with its most prominent peak at 3.81 eV, where its cross-section for each volume is 38 μm² per μm³ and ε is 0.01 + 5.9i for the polarisation that absorbs most. The sphere's plasmon needs ε₁ near −3.5 and a small ε₂.", "From 1.76 eV to 2.33 eV, ε₁ is negative for one polarisation and positive for another, and that is the widest of several such stretches. But to count as hyperbolic it has to be larger in size than ε₂ in both, and no such range is 0.05 eV wide. Within that stretch it comes nearest at 2.04 eV, where ε is −4.7 + 13i across c and 7.2 + 7.2i along c.", "The remaining notes are on the crystal's structure and ground state.", "The crystal lies 54 meV per atom above another structure of this formula, one from Alexandria in space group C2."]}, "run_times": {"this_property": ["r²SCAN+rVV10 single point with independent-particle optics (4 atoms, 784 k-points, 30 empty bands): 2.0 min on 4 vCPUs (AMD EPYC)."]}}